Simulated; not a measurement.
{"material": "amorphous As₄₄Te₃₇S₁₉", "family": "infrared chalcogenide glasses", "design": {"base": "As", "second": "Te", "second_percent": 37, "third": "S", "third_percent": 19, "fourth": null, "fourth_percent": 0}, "nominal_atomic_percent": {"As": 44.0, "S": 19.0, "Te": 37.0}, "method": "A learned potential (a NEP) cooled 6 melts of about 100 atoms (starting temperature 1200 K) at 0.7 K/ps, under 0.3 GPa, and another, PET-MAD, annealed them. r²SCAN+rVV10 then relaxed each glass's atoms and volume at 0 K. The melts were cooled under a load, which was chosen to bring six trial glasses near their measured densities. So fast a quench leaves more disorder than a real glass has, and the composition may really crystallise or unmix. VASP then calculated the cells in r²SCAN+rVV10 at one k-point, without spin. A cell counts as relaxed if no force is over 0.15 eV/Å. A learned potential proposes how the ions follow a strain or a field, and directions in which it slides are pinned. That can leave one cell's modulus a fifth too high. The moduli are Voigt's averages, an upper bound. Neighbours are counted within 0.4 Å of the sum of their covalent radii but not across four-membered rings, and their means are over the atoms. The mean bond length averages each kind of bond's median. The formation energy is from the elements' crystals and molecules, whose runs had their own cutoff and k-meshes, with no correction. The electrons' responses are plain r²SCAN's. The spectrum is of independent electrons on a finer mesh, with the empty bands raised by HSE06's shift. Tauc's line is fitted where α is 100,000 to 400,000 per cm. The index is at 1550 nm, from that spectrum alone. The index leaves out the defects' absorption, below the Tauc gap or under 0.25 eV in r²SCAN. A nearly gapless cell's index can be a fifth from the others'.", "check_against_measurements": {"summary": "Against measurements on chalcogenide films and glasses, this method's mean error, and its root-mean-square error in a change, were: density 3% low and 4% (32 cases, and 1 with no value); Young's modulus 14% low and 20% (32 cases); index 7% high and 11% (18 cases); dielectric constant κ 4% high and 24% (8 cases, and 2 with no value); Tauc gap 22% low and 29% (27 cases). Over amorphous materials of all sorts, they were 1% high and 2% for 50 bond lengths, and 1% high and 13% for 53 coordination numbers. Between like materials the Tauc gap did no better than predicting no change. There were too few cases to judge dielectric constant κ. No formation energy or thermal conductivity was compared.", "properties": {"density": {"bar": "met", "least_change_taken_as_resolved": "10%"}, "Young's modulus": {"bar": "missed, with an error in a change of 20%, against a bar of 13% and 44% for predicting no change", "least_change_taken_as_resolved": "22%"}, "refractive index": {"bar": "missed, with an error in a change of 11%, against a bar of 3.5% and 22% for predicting no change", "least_change_taken_as_resolved": "13%"}, "mean bond length": {"bar": "missed, with an error in a change of 2.7% among films, against a bar of 2% and 22% for predicting no change", "least_change_taken_as_resolved": "4%"}, "mean coordination number": {"bar": "missed, with an error in a change of 13% (15% among films), against a bar of 10% and 69% for predicting no change", "least_change_taken_as_resolved": "17%"}}, "failed": {"Tauc gap, between like materials": "an error in a change of 29%, against a bar of 9% and 24% for predicting no change"}}, "remarks": ["Tauc's line is fitted to the cells' mean r²SCAN spectrum of independent electrons, raised by that much, where α is 100,000 to 400,000 cm⁻¹."], "density_g_per_cm3": {"mean": 4.765, "standard_error": 0.009, "cells": 6}, "youngs_modulus_gpa": {"mean": 19.947, "standard_error": 0.627, "cells": 6}, "refractive_index": {"mean": 3.71, "standard_error": 0.024, "cells": 4}, "static_dielectric_constant": {"mean": 17.634, "standard_error": 0.098, "cells": 2}, "tauc_gap_ev": {"mean": 0.92, "standard_error": 0.042, "cells": 4}, "mean_coordination": {"mean": 2.47, "standard_error": 0.009, "cells": 6}, "mean_bond_length_angstrom": {"mean": 2.529, "standard_error": 0.002, "cells": 6}, "formation_energy_ev_per_atom": {"mean": 0.058, "standard_error": 0.003, "cells": 6}, "reuss_lower_bound_on_youngs_modulus_gpa": 18.208, "neighbours": {"As": {"As": {"number": 0.97, "median_distance_angstrom": 2.509}, "S": {"number": 0.86, "median_distance_angstrom": 2.278}, "Te": {"number": 1.182, "median_distance_angstrom": 2.656}}, "S": {"As": {"number": 1.991, "median_distance_angstrom": 2.278}}, "Te": {"As": {"number": 1.405, "median_distance_angstrom": 2.656}, "Te": {"number": 0.658, "median_distance_angstrom": 2.801}}}, "spectrum": {"note": "Near and below the gap it includes the defect states that so fast a quench leaves.", "photon_energy_ev": [0.4, 0.9, 1.4, 1.9, 2.4, 2.9, 3.4, 3.9], "epsilon_2": [0.0, 1.656, 3.783, 9.009, 11.928, 13.078, 12.873, 12.092]}, "notes_on_the_results": {"remarks": ["Cell 1 gave no response to a field. Its gap in r²SCAN is under 0.25 eV, which is too narrow for a finite field.", "Cell 3 gave no response to a field. Its gap in r²SCAN is under 0.25 eV, which is too narrow for a finite field.", "HSE06's highest filled and lowest empty levels at Γ, which may be a defect's, lie 0.39, 0.71, 0.53, 1.02 eV apart in the cells. It puts the six levels on each side of the gap 0.37 eV further apart, on average, than r²SCAN does.", "The cells' own indices are 3.722, 3.671, 3.773, 3.671, and those cells' mean density is 4.755 g/cm³."]}, "run_times": ["melt and quench on a learned NEP in LAMMPS, and an anneal on PET-MAD-S 1.6, 6 runs (100 atoms): 722 to 1,131 s each on 4 vCPUs (AMD EPYC, Intel Xeon).", "r²SCAN+rVV10 relaxation in VASP, 6 runs (100 atoms): 628 to 2,440 s each on 16 vCPUs (AMD EPYC, Intel Xeon).", "r²SCAN response to a field in VASP, with no result, 2 runs: 116 to 177 s each on 16 vCPUs (AMD EPYC).", "r²SCAN+rVV10 elastic constants in VASP, 6 runs (100 atoms): 1,129 to 1,614 s each on 16 vCPUs (AMD EPYC).", "HSE06 levels in VASP, 4 runs (100 atoms): 181 to 226 s each on 16 vCPUs (AMD EPYC, Intel Xeon).", "r²SCAN optical spectrum in VASP, 4 runs (100 atoms): 470 to 962 s each on 16 vCPUs (AMD EPYC, Intel Xeon).", "r²SCAN response to a field in VASP, 2 runs (100 atoms): 1,763 to 3,040 s each on 16 vCPUs (AMD EPYC, Intel Xeon).", "r²SCAN+rVV10 force constants in VASP, 2 runs (100 atoms): 729 to 810 s each on 16 vCPUs (AMD EPYC)."]}